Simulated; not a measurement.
{"formula": "MgSnAs2", "space_group": "I-42d", "property": "self-trapping of a carrier as a small polaron", "of": {"carrier": "electron"}, "method": {"name": "r²SCAN+rVV10 supercell at one k-point, searched from several distortions in PBEsol, with the carrier's self-interaction avoided by taking its energy from an orbital of the distorted, neutral cell and its forces from a run with a twentieth of it, and corrected for the cell's size", "program": "VASP 6.6.1, with our DFT code for the permittivities, and pydefect 0.10.1 for the correction", "known_error": "In 34 cases in oxides and halides, of which only three were free holes, it agreed with measurement on whether a carrier traps itself."}, "notes": ["A starting distortion around a single atom was calculated for Sn, and for no other element.", "The values leave out spin–orbit coupling."], "caution": "The crystal's structure or ground state is in some doubt; see the notes after the results.", "structure": {"cell": {"a": 6.072, "c": 11.871}, "sites": [["Mg", "4a", 0, 0, 0], ["Sn", "4b", 0, 0, 0.5], ["As", "8d", 0.2499, 0.25, 0.125]], "relaxed_in": "r²SCAN+rVV10", "starting_structure": "a calculated one from the Materials Project"}, "values": {"trapping_energy_eV": 0.0}, "ground_state": {"method": "r²SCAN+rVV10", "program": "our DFT code", "energy_above_hull_meV_per_atom": 0, "magnetic_order": "none"}, "notes_on_the_results": {"notes": ["The supercell has 48 atoms, and its images lie 11.3 Å apart. In that cell, at one mean-value k-point, away from Γ, VASP relaxed two starting distortions with PBEsol, in which none bound the electron, and then the likeliest of them with r²SCAN+rVV10. In r²SCAN+rVV10, at that k-point, the undistorted cell's lowest empty orbital is 63% on As, 31% on Sn and 6% on Mg, counting only what lies within spheres about the atoms, which would miss much of it if it is s-like.", "No self-trapped electron was found. Held on and around one Sn (one with 4 As neighbours), it costs 0.76 eV more than a free electron at the conduction-band bottom, and is on the verge of spreading out. So the trapping energy is given as 0. A large polaron, wider than the cell, isn't ruled out.", "The remaining notes are on the crystal's structure and ground state.", "At its size, the gap in r²SCAN+rVV10 is typically 20 to 40% too narrow, by our tests, and can be under half the real one."]}, "run_times": {"this_property": ["Our DFT code, r²SCAN single point, 2 runs (8 atoms): 5 s (75 k-points) and 12 s (200 k-points) on 4 vCPUs.", "Our DFT code, r²SCAN single point with band energies, 2 runs (8 atoms, 75 k-points): 17 s (bands at 3 k-points) and 23 s (bands at 49 k-points) on 4 vCPUs.", "Our DFT code, r²SCAN DFPT Γ-point phonons, permittivity and Born charges with their ground state (8 atoms, 5×5×5 k-mesh, 9×9×9 k-mesh for the density and further k-points of its own for the field's response): 73 s on 16 vCPUs (AMD EPYC).", "pydefect, finite-size charge corrections, 2 runs: 2 to 3 s each on 4 vCPUs (AMD EPYC)."]}}